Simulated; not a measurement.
{"formula": "LuTaO4", "space_group": "I4_1/a", "property": "surface energy and band edges", "of": {"face": "(1 1 2)", "termination": "O, with 2 O at 0.39 Å, O at 0.80 Å and Lu2Ta2 at 1.15 Å beneath it as cut"}, "method": {"name": "r²SCAN on a slab, with HSE06 for the band edges that are marked so", "program": "dft", "known_error": "In our tests on ten faces, ionisation energies were on average 0.4 eV off in HSE06 and 0.8 in r²SCAN, and up to 1.1 and 1.7 too low (MgO), and seven faces' affinities 0.3 and 0.4 eV off on average, and up to 0.9 and 1.2; the surface energy is untested."}, "notes": ["The band edges are the crystal's own, and leave out the face's states in the gap.", "The cut breaks 8.5 Lu–O (2.29 to 2.34 Å) and 4.2 Ta–O (1.88 Å) bonds per nm², for the two new faces together.", "The slab is bare and stoichiometric. A learned potential (PET-OMat) chose its cut and starting positions, from which r²SCAN relaxed it, with its middle held. A reconstruction may have been missed.", "The values leave out spin–orbit coupling.", "The remaining notes are on the crystal's structure and ground state.", "In a wide-gap oxide of Ti, V, Nb, Ta, Mo or W, the gap in r²SCAN is typically 0 to 15% below the measured edge of absorption, by our tests."], "caution": "Some of these results are doubtful; see the notes after them.", "values": {"surface_energy_J_per_m2": 1.36, "ionisation_energy_eV": 7.29, "electron_affinity_eV": 2.42, "ionisation_energy_hse06_eV": 8.02, "electron_affinity_hse06_eV": 1.98, "gap_at_face_eV": 4.34, "filled_surface_states_above_valence_top_eV": 0.41, "empty_surface_states_below_conduction_bottom_eV": 0.13, "tensile_surface_stress_averaged_over_directions_N_per_m": 4.4, "outer_atoms_move_out_from_slab_middle_A": {"O": 0.22}}, "structure": {"origin_choice": 2, "cell": {"a": 5.134, "c": 10.794}, "sites": [["Lu", "4a", 0, 0.25, 0.125], ["Ta", "4b", 0, 0.25, 0.625], ["O", "16f", 0.1848, 0.0007, 0.2834]], "relaxed_in": "r²SCAN", "starting_structure": "a guess, made by putting other elements into another crystal's structure, and relaxing or resizing it with learned potentials", "slab": {"atoms": 72, "thickness_A": 18.1, "surface_cell": {"a": 6.5, "b": 7.26, "gamma": 90.0}}}, "ground_state": {"method": "r²SCAN", "program": "dft", "energy_above_hull_meV_per_atom": 14, "magnetic_order": "none"}, "notes_on_the_results": {"notes": ["Relaxing forms new Ta–O bonds of 1.84 Å in place of severed ones.", "It moves O atoms by up to 1.0 Å, so the values are of a face that has rearranged, and may no longer end as it was cut.", "Another cut of this face gives 1.28 J/m².", "The remaining notes are on the crystal's structure and ground state.", "The crystal lies 14 meV per atom above another structure of this formula, one from the Materials Project in space group P2/c."]}, "run_times": {"this_property": ["The learned potential PET-OMat, first guess at the structure, which DFT may not use (12 atoms): 7 s on 4 vCPUs (AMD EPYC).", "The learned potential PET-OMat, screening and relaxations of candidate slabs, 3 runs (at most 128 atoms): from 2.0 min (1 face) to 15 min (13 faces) on 16 vCPUs (AMD EPYC), summing to 22 min.", "r²SCAN relaxation in a fixed cell, 8 runs (cell with vacuum): from 12 s (24 atoms, 16 k-points, 6 steps) to 56 s (60 atoms, 12 k-points, 7 steps) on 16 vCPUs (AMD EPYC), summing to 4.6 min.", "r²SCAN single point, 9 runs: from 9 s (12 atoms, 96 k-points) to 43 s (36 atoms, 16 k-points, cell with vacuum) on 4 vCPUs (AMD EPYC), summing to 3.4 min.", "r²SCAN single point, 6 runs (cell with vacuum): from 15 s (36 atoms, 16 k-points) to 40 s (60 atoms, 16 k-points) on 16 vCPUs (AMD EPYC), summing to 2.8 min.", "r²SCAN single point with band energies, 4 runs (cell with vacuum): from 28 s (36 atoms, 16 k-points, bands at 38 k-points) to 79 s (72 atoms, 12 k-points, bands at 20 k-points) on 16 vCPUs (AMD EPYC), summing to 3.8 min.", "r²SCAN single point with band energies, 2 runs (12 atoms, bands at 1 k-point): 6 s (32 k-points) and 8 s (4×4×4 k-mesh) on 4 vCPUs (AMD EPYC).", "HSE06 single point with band energies (12 atoms, 32 k-points, bands at 2 k-points): 10 s on 16 vCPUs (AMD EPYC).", "HSE06 single point, 4 runs (cell with vacuum): from 25 s (24 atoms, 9 k-points) to 54 s (48 atoms, 4 k-points) on 16 vCPUs (AMD EPYC), summing to 2.9 min.", "Together these used 9.9 vCPU-hours.", "These runs were for 4 cuts of its faces together."]}}